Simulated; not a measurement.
{"formula": "Cs2YMn3Cl12", "space_group": "R-3m", "property": "magnetic ground state among collinear orders", "method": {"name": "r²SCAN+U+rVV10 (U = 1.7 eV on Mn)", "program": "dft", "known_error": "On oxides and halides with a U in our tests, it told rightly whether a magnet has a net moment or is an antiferromagnet in 158 of 184, missed measured ordered moments by 0.3 μB on average, and gave an order to 10 of 11 that really have none. Its competing phases and elements may have used any of our builds. Put on one zero, their energies agreed within 0.13 meV per atom in nine of ten, but about one magnetic run in fifty ended in another state."}, "notes": ["The moments are spins alone, and a site's is that within a sphere whose radius is about 0.4 of its atom's shortest bond.", "The polarisation is averaged over about 0.1 eV."], "caution": "Some of these results are doubtful; see the notes after them.", "values": {"magnetic_order": "ferromagnetic", "kind_of_order_is_decided_in_this_method": false, "net_moment_μB_per_formula_unit": 14.0, "magnetisation_T": 0.3, "site_moments_μB": {"Mn": 4.26}, "spin_polarisation_at_fermi_level_percent": 100, "whole_band_gap_of_the_insulating_spin_eV": 4.56, "list_of_orders": [{"order": "spins opposed in none of the Mn–Mn pairs at 4.52 Å and all at 8.20 Å", "energy_meV_per_magnetic_atom": -0.4}, {"order": "parallel spins", "energy_meV_per_magnetic_atom": 0}, {"order": "spins opposed in 1/3 of the Mn–Mn pairs at 4.52 Å and 1/3 at 8.20 Å", "energy_meV_per_magnetic_atom": 31}, {"order": "spins opposed in 1/3 of the Mn–Mn pairs at 4.52 Å and 1/6 at 8.20 Å", "energy_meV_per_magnetic_atom": 31}]}, "structure": {"cell": {"a": 9.034, "c": 23.329}, "sites": [["Cs", "6c", 0, 0, 0.3909], ["Y", "3a", 0, 0, 0], ["Mn", "9d", 0.5, 0, 0.5], ["Cl", "18h", 0.1332, 0.8668, 0.1822], ["Cl", "18h", 0.1446, 0.8554, 0.942]], "relaxed_in": "r²SCAN+U+rVV10 (U = 1.7 eV on Mn)", "starting_structure": "a calculated one from the Alexandria database"}, "ground_state": {"method": "r²SCAN+U+rVV10", "program": "dft", "energy_above_hull_meV_per_atom": 70}, "notes_on_the_results": {"notes": ["By their coarse meshes of k-points, the list's energies can be several meV off.", "The magnetic order is undecided, since the lowest states are too close to rank with confidence. One of them has opposed spins and no net moment, and the values are for another.", "No state is clearly lower than this one, of those found from six collinear starts. The list's distances and energies, per Mn, are from rougher runs with fewer k-points, on the structure relaxed from parallel spins. With the full k-points, and relaxed only where that promised a gain, the best other state lies 0.2 meV per Mn lower. That is so slight that parallel spins are shown by convention. The gap depends on the order: in r²SCAN+U+rVV10 and on the same k-points, another state, with opposed spins and no net moment, has a gap that is 0.12 eV wider. The list leaves out further states, from +51 up.", "The electrons with a U may settle in several states, and this is the lowest that a search found in this cell.", "It is a half-metal, with its gap in the minority spin.", "The crystal comes out as a metal with its U, which suits insulators: a U favours moments, and an order of charges or orbitals that would open a gap can be missed."]}}